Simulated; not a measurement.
{"formula": "SnGe2Se2S", "space_group": "Cmc2_1", "property": "electric field gradients and quadrupole couplings", "method": {"name": "r²SCAN+rVV10", "program": "dft", "known_error": "In our tests on 74 crystals, 83 quadrupole couplings of various elements lay typically 10% from the measured ones, and within 25% four times in five, though small ones can be far off."}, "notes": ["The gradients are for atoms at rest. Vzz is the tensor's principal value of largest size. A coupling is the size of eQVzz/h, for the isotope's tabulated quadrupole moment Q (Stone, IAEA, INDC(NDS)-0833, 2021).", "Spin–orbit coupling is left out, which can move the gradients at and beside Sn. In our tests it moved some heavy elements' by next to nothing, and Bi's in Bi₂Se₃ by over half.", "The remaining notes are on the crystal's structure and ground state.", "The gap in r²SCAN+rVV10 is typically 20 to 30% too narrow, by our tests."], "structure": {"cell": {"a": 15.161, "b": 8.635, "c": 5.853}, "sites": [["Sn", "4a", 0, 0.183, 0], ["Ge", "8b", 0.1485, 0.3527, 0.4822], ["Se", "8b", 0.1471, 0.3581, 0.9208], ["S", "4a", 0, 0.2635, 0.4327]], "relaxed_in": "r²SCAN+rVV10", "starting_structure": "a calculated one from the Alexandria database"}, "values": {"sites": {"Sn": {"Vzz_1e21_V_per_m2": 11.4, "asymmetry": 0.51}, "Ge": {"Vzz_1e21_V_per_m2": 4.47, "asymmetry": 0.74, "isotope": "73Ge", "quadrupole_coupling_size_MHz": 21.2, "highest_NQR_line_MHz": 3.37}, "Se": {"Vzz_1e21_V_per_m2": -15.0, "asymmetry": 0.28}, "S": {"Vzz_1e21_V_per_m2": -9.37, "asymmetry": 0.66, "Vzz_axis": "at 76° to its shortest bond (to Ge)", "isotope": "33S", "quadrupole_coupling_size_MHz": 15.7, "highest_NQR_line_MHz": 8.42}}}, "ground_state": {"method": "r²SCAN+rVV10", "program": "dft", "energy_above_hull_meV_per_atom": 173, "magnetic_order": "none"}, "notes_on_the_results": {"notes": ["By Löwdin's projections, S's p orbital along the axis of Vzz holds 1.72 electrons, and the two across it 1.41 each on average. These counts move charge from anions to cations, so they compare only between sites with like neighbours, and to about 0.03 electron. In our tests such counts followed large changes of a gradient, but not always those of about 10%."]}, "run_times": {"this_property": ["r²SCAN+rVV10 single point with electric field gradients (12 atoms, 120 k-points): 42 s on 4 vCPUs (AMD EPYC).", "r²SCAN+rVV10 single point (12 atoms, 120 k-points): 54 s on 4 vCPUs (AMD EPYC).", "Together these used 6.4 vCPU-minutes."]}}